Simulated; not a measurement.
{"formula": "MgSiO3", "space_group": "C2/c", "property": "point defect", "of": {"defect": "O vacancy", "site": ["O", "8f", 0.1222, 0.2521, 0.1579]}, "method": {"name": "HSE06 supercell at one k-point, with the atoms held where r²SCAN left them after a search in PBEsol, and corrected for its size", "program": "VASP 6.6.1, with our DFT code for the band gap and the permittivities, and pydefect 0.10.1 for the correction", "known_error": "Seven anion vacancies' levels were 0.5 eV from measured ones on average."}, "notes": ["Only the nearest neighbours are listed, so longer bonds may be left out.", "The remaining notes are on the crystal's structure and ground state.", "The gap in r²SCAN is typically 20 to 30% too narrow, by our tests."], "caution": "Some of these results are doubtful; see the notes after them.", "structure": {"cell": {"a": 10.064, "b": 8.719, "c": 5.309, "beta": 112.5}, "sites": [["Mg", "4e", 0, 0.0976, 0.25], ["Mg", "4e", 0, 0.7378, 0.25], ["Si", "8f", 0.2081, 0.4097, 0.2039], ["O", "8f", 0.1183, 0.0931, 0.6647], ["O", "8f", 0.1222, 0.2521, 0.1579], ["O", "8f", 0.1513, 0.4709, 0.8827]], "relaxed_in": "r²SCAN", "starting_structure": "a calculated one from the Materials Project"}, "values": {"host_band_gap_eV": 6.58, "stable_charges": [2, 0], "further_charges_may_be_stable": true, "transition_levels": [{"charges": "+2/0", "above_valence_band_eV": 3.49, "below_conduction_band_eV": 3.09}]}, "ground_state": {"method": "r²SCAN", "program": "our DFT code", "energy_above_hull_meV_per_atom": 7, "magnetic_order": "none"}, "notes_on_the_results": {"notes": ["Charges from +2 to 0 were calculated, in a supercell of 80 atoms whose images lie 10.1 Å apart. There, at one mean-value k-point, away from Γ, VASP relaxed eight defect structures with PBEsol, and then, with r²SCAN, the best at each charge that the defect held. A relaxation stops, often at its first step in the second functional, once it is predicted to gain under 4 meV more in the first or 8 meV in the second, and that gain is counted. One that runs out of steps may have up to 50 meV left. The size correction (after Kumagai and Oba) uses a static permittivity of 6.0 to 7.0 by axis. Of three sites it is on the one that is lowest at a charge of +2, by 0.32 and 2.07 eV in PBEsol. Its other charges were started only there, and on another site its levels may differ.", "VASP then ran HSE06 on three of the defect's structures and on the perfect cell, with the atoms held. Those are the states that were stable in r²SCAN or might become so, and the hybrid hasn't tested any other charge. The valence-band top is the perfect cell's highest level, moved by r²SCAN's step from its k-point to the true top, and the gap of 6.6 eV is HSE06's by our DFT code.", "As the Fermi level rises through the gap, the defect's charge goes from +2 to 0. (+2/0) lies 3.49 eV above the valence-band top and 3.09 eV below the conduction-band bottom. It takes more than one electron at once (negative U), and there the charge +1 lies 0.61 eV higher. No negative state was found to be stable in the gap.", "Counting from the valence-band top, the study from r²SCAN's energies, in the same gap, has (+2/0) at 3.44 eV.", "At a charge of +2, one Si atom nearby moves 1.0 Å away from the site, and then has 4 O at 1.59 to 1.71 Å. At a charge of 0, its nearest Si (at first 1.59 Å away) moves about 0.25 Å inwards.", "No run was made at a negative charge, since the search stops where PBEsol shows no level of the defect's own for more electrons, so such a state isn't ruled out.", "HSE06 often makes so wide a gap too narrow, by a few tenths of an eV or, in the widest, by over 2 eV, so levels may lie further from one edge or both than is given, and one just inside the true gap may be missed.", "The remaining notes are on the crystal's structure and ground state.", "The crystal lies 7 meV per atom above another structure of this formula, a measured one (COD 1548551) in space group P2_1/c."]}, "run_times": {"this_property": ["Our DFT code, r²SCAN single point (20 atoms, 45 k-points): 10 s on 4 vCPUs (AMD EPYC 7R43).", "Our DFT code, HSE06 single point with band energies (20 atoms, 30 k-points, bands at 1 k-point): 41 s on 16 vCPUs (AMD EPYC).", "Our DFT code, r²SCAN single point with band energies (20 atoms, 100 k-points, bands at 4 k-points): 12 s on 4 vCPUs (AMD EPYC).", "Our DFT code, r²SCAN DFPT Γ-point phonons, permittivity and Born charges with their ground state (20 atoms, 45 k-points, further k-points of its own for the field's response): 2.0 min on 4 vCPUs (Intel Xeon Platinum 8488C).", "pydefect, finite-size charge corrections, 10 runs: 2 to 4 s each on 4 vCPUs, summing to 22 s.", "Its runs, timed or not, include those on the perfect crystal, and the semilocal search for the defect's structures."]}}